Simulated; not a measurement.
{"formula": "C13H14BClN4O4", "space_group": "P-1", "property": "orbital make-up of the electronic states", "method": {"name": "r²SCAN+rVV10, with Löwdin's projections of the states", "program": "our DFT code", "known_error": "In our tests on 61 crystals, our DFT code and VASP agreed within 0.05 eV on a centre and 1 point on a share nine times in ten, but another choice of orbitals often changes a share by 10 to 60% of itself, and typically moves a centre by 0.1 eV, or by 0.3 for an early metal's d and 0.7 for a metal's p."}, "notes": ["Our DFT code projects the states on free atoms' orbitals, made orthogonal by Löwdin's method, and our own script averages over energy, so counts and shares are approximate.", "A shell's centre is the mean energy of the middle 80% of its filled states, over all its element's atoms, and its marks are the means around their 10% and 90% points. Its count includes its share of the bonds, so a formally empty shell has one too.", "Energies are from the valence-band top, and states are counted down to −12 eV. A shell may have gaps between its marks, so its centre is a mean and needn't be a level. Weight in a distant band can pull a mark far out, and the centre too.", "The shares of the highest filled and the lowest empty state are means over any states that are degenerate with them. Those within 0.3 eV can differ, since a flatter band nearby can outweigh that state.", "The rest of the states lies in shells that aren't named, such as most elements' outer s, or in no orbital, as between the atoms.", "The remaining notes are on the crystal's structure and ground state.", "In a crystal of molecules, the gap in r²SCAN+rVV10 was typically 35 to 45% narrower than by G₀W₀ in our tests."], "caution": "Some of these results are doubtful; see the notes after them.", "values": {"filled_shells": {"C 2p": {"electrons_per_atom": 2.6, "centre_eV": -5.16, "lower_mark_eV": -9.6, "upper_mark_eV": -1.1}, "H 1s": {"electrons_per_atom": 0.6, "centre_eV": -5.99, "lower_mark_eV": -10.1, "upper_mark_eV": -3.1}, "B 2p": {"electrons_per_atom": 1.3, "centre_eV": -4.83, "lower_mark_eV": -8.2, "upper_mark_eV": -2.3}, "O 2p": {"electrons_per_atom": 4.8, "centre_eV": -3.7, "lower_mark_eV": -7.9, "upper_mark_eV": -1.4}, "N 2p": {"electrons_per_atom": 3.4, "centre_eV": -5.46, "lower_mark_eV": -10.9, "upper_mark_eV": -1.3}, "Cl 3p": {"electrons_per_atom": 5.1, "centre_eV": -3.16, "lower_mark_eV": -6.4, "upper_mark_eV": -1.3}}, "shares_within_0.3_eV_of_the_valence_band_top_percent": {"C 2p": 55, "N 2p": 23, "O 2p": 19, "H 1s": 2, "the rest": 1}, "shares_within_0.3_eV_of_the_conduction_band_bottom_percent": {"C 2p": 64, "N 2p": 17, "O 2p": 11, "H 1s": 1, "B 2p": 1, "Cl 3p": 1, "the rest": 5}, "shares_of_the_highest_filled_state_percent": {"C 2p": 58, "N 2p": 21, "O 2p": 18, "H 1s": 2, "the rest": 1}, "shares_of_the_lowest_empty_state_percent": {"C 2p": 64, "N 2p": 17, "O 2p": 11, "H 1s": 2, "Cl 3p": 1, "the rest": 5}}, "structure": {"cell": {"a": 7.393, "b": 9.35, "c": 11.545, "alpha": 84.38, "beta": 74.59, "gamma": 68.68}, "sites": [["C", "2i", 0.0102, 0.2943, 0.3901], ["C", "2i", 0.0383, 0.1901, 0.3032], ["C", "2i", 0.0151, 0.7614, 0.8046], ["C", "2i", 0.0749, 0.5501, 0.6329], ["C", "2i", 0.0972, 0.6051, 0.826], ["C", "2i", 0.1302, 0.4959, 0.7406], ["C", "2i", 0.2539, 0.6757, 0.1608], ["C", "2i", 0.3784, 0.3987, 0.1263], ["C", "2i", 0.399, 0.5055, 0.3098], ["C", "2i", 0.3898, 0.8666, 0.5701], ["C", "2i", 0.4798, 0.3512, 0.3451], ["C", "2i", 0.5003, 0.122, 0.0915], ["C", "2i", 0.4914, 0.7704, 0.725], ["H", "2i", -0.0082, 0.8452, 0.8707], ["H", "2i", 0.051, 0.2542, 0.4742], ["H", "2i", 0.1004, 0.4672, 0.5654], ["H", "2i", 0.1363, 0.5688, 0.911], ["H", "2i", 0.1143, 0.7307, 0.227], ["H", "2i", 0.2257, 0.6701, 0.0741], ["H", "2i", 0.2891, 0.3249, 0.9192], ["H", "2i", 0.3044, 0.1132, 0.6893], ["H", "2i", 0.3288, 0.9471, 0.5046], ["H", "2i", 0.3536, 0.7392, 0.1547], ["H", "2i", 0.3716, 0.1419, 0.0554], ["H", "2i", 0.3682, 0.891, 0.9831], ["H", "2i", 0.4416, 0.6613, 0.4849], ["H", "2i", 0.4731, 0.9815, 0.854], ["B", "2i", 0.2265, 0.3182, 0.7609], ["O", "2i", 0.241, 0.2235, 0.674], ["O", "2i", 0.29, 0.2552, 0.8615], ["O", "2i", 0.3328, 0.4224, 0.0293], ["O", "2i", 0.37, 0.6224, 0.3643], ["N", "2i", 0.3486, 0.5188, 0.1996], ["N", "2i", 0.4105, 0.9063, 0.6726], ["N", "2i", 0.4617, 0.2517, 0.1664], ["N", "2i", 0.4523, 0.7147, 0.5557], ["Cl", "2i", 0.1422, -0.0058, 0.3285]], "relaxed_in": "r²SCAN+rVV10", "starting_structure": "a measured one from the Crystallography Open Database"}, "ground_state": {"method": "r²SCAN+rVV10", "program": "our DFT code", "energy_above_hull_meV_per_atom": 224, "magnetic_order": "none"}, "notes_on_the_results": {"notes": ["What a shell has below the lowest energy that is counted, as in the 2s bands of N, O and F, is left out, so its count can be short. That limit may run through a band here, so the marks and centres of H 1s and N 2p may depend on it.", "The remaining notes are on the crystal's structure and ground state.", "Its volume ends 8% smaller than in the measured structure from which it began. The calculation leaves out thermal and zero-point expansion."]}, "run_times": {"this_property": ["Our DFT code, r²SCAN+rVV10 single point with density of states (74 atoms, 36 k-points, 315-point k-mesh for the density of states): 3.7 min on 16 vCPUs (AMD EPYC)."]}}